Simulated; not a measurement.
{"formula": "Sc2IBr2", "space_group": "C2/m", "property": "relaxed structure and formation energy", "method": {"name": "r²SCAN+rVV10", "program": "dft", "known_error": "On crystals of molecules or chains in our tests, it missed measured formation enthalpies by 0.07 eV per atom and volumes by 3% on average. Its competing phases and elements may have used any of our builds. Put on one zero, their energies agreed within 0.13 meV per atom in nine of ten, but about one magnetic run in fifty ended in another state."}, "notes": ["A learned potential took the relaxation's first steps, and DFT finished it. No distortion of lower symmetry was looked for, except any that an order of spins or orbitals brings, so the crystal may be unstable against one.", "The values with spin–orbit coupling rest on a further run, with no atom moved. All the others leave it out.", "The hull is built from a list of measured and predicted phases of these elements, in the same method. Most of those were relaxed by a learned potential and then loosely by DFT, which in a few left the potential's cell as it was.", "In our tests the cohesive energies of 22 transition metals missed by 0.4 eV per atom on average, and a compound carries its elements' errors in proportion.", "A label such as Sc1 counts that element's sites, in the structure's order.", "Our list of phases has no other structure of this formula, so none was compared."], "caution": "Some of these results are doubtful; see the notes after them.", "structure": {"cell": {"a": 17.271, "b": 3.718, "c": 9.982, "beta": 110.74}, "sites": [["Sc", "4i", 0.081, 0, 0.2457], ["Sc", "4i", 0.4225, 0, 0.035], ["I", "4i", 0.0797, 0, 0.7336], ["Br", "4i", 0.1951, 0, 0.1251], ["Br", "4i", 0.353, 0, 0.5566]], "relaxed_in": "r²SCAN+rVV10", "before_relaxation": {"source": "a calculated one from the Open Quantum Materials Database", "space_group": "C2/m", "cell": {"a": 17.377, "b": 3.692, "c": 9.981, "beta": 111.07}, "sites": [["Sc", "4i", 0.0779, 0, 0.2485], ["Sc", "4i", 0.422, 0, 0.0301], ["I", "4i", 0.0841, 0, 0.7411], ["Br", "4i", 0.1945, 0, 0.1358], ["Br", "4i", 0.3565, 0, 0.5505]]}}, "values": {"formation_energy_eV_per_atom": -1.462, "energy_above_hull_meV_per_atom": 12, "cohesive_energy_eV_per_atom": 4.03, "band_gap_eV": 0.55, "gap_is_direct": false, "least_direct_gap_eV": 0.86, "density_g_per_cm3": 4.17, "volume_Å3_per_atom": 29.97, "magnetic_order": "none", "formation_energy_with_spin_orbit_eV_per_atom": -1.455, "band_gap_with_spin_orbit_eV": 0.55, "least_direct_gap_with_spin_orbit_eV": 0.86, "dimensions_of_bonding": 1, "is_polar": false, "nearest_neighbours_Å": {"Sc–Br": 2.65, "Sc–I": 2.86}, "neighbours": {"Sc1": "3 Br (1 at 2.65 and 2 at 2.66 Å), 1 I at 2.86 Å and 4 Sc (2 at 3.34 and 2 at 3.36 Å)", "Sc2": "2 Br at 2.80 Å, 2 I at 2.98 Å and 5 Sc (1 at 3.00, 2 at 3.34 and 2 at 3.36 Å)", "I": "3 Sc (1 at 2.86 and 2 at 2.98 Å)", "Br1": "3 Sc (1 at 2.65 and 2 at 2.80 Å)", "Br2": "2 Sc at 2.66 Å (89° apart)"}, "lowest_mixture_of_other_formulas": [{"formula": "Sc2Br3", "space_group": "C2/m", "share_of_atoms": 0.667, "formation_energy_eV_per_atom": -1.622, "structure_is_from": "Alexandria"}, {"formula": "Sc12I25", "space_group": "P-1", "share_of_atoms": 0.296, "formation_energy_eV_per_atom": -1.326, "structure_is_from": "the Materials Project"}, {"formula": "Sc", "share_of_atoms": 0.037}], "energy_above_that_mixture_meV_per_atom": 12}, "notes_on_the_results": {"notes": ["With a gap as narrow as this crystal's, r²SCAN+rVV10 can put the wrong valley lowest, as it does in Ge.", "Through its 1 I and 3 Br, Sc1 shares corners with 6 Sc (Sc–Br/I–Sc 70 to 89°). Through its 2 I and 2 Br, Sc2 shares edges with 2 Sc, and corners with 4 Sc (Sc–Br/I–Sc 70 to 76°).", "The strongest bonds, judged by their lengths, form chains, and the shortest contact between those is Br–Br at 3.81 Å.", "The formation energy is relative to hcp Sc (ferromagnetic in r²SCAN+rVV10, unlike the real metal; the moments lower that metal by about 40 meV per Sc atom), solid I₂ and solid Br₂.", "No moments survive from a start with parallel spins.", "The band gap is indirect, from Γ to a point near k = (0, 0.46, 0.5). The least direct gap lies at a point near k = (0.22, 0, −0.25). Here k is in the reciprocal axes of the conventional cell.", "At its size, the gap in r²SCAN+rVV10 is typically 20 to 40% too narrow, by our tests, and can be under half the real one."]}, "run_times": {"relaxation_and_ground_state": ["The learned potential PET-MAD, first guess at the structure, which DFT may not use (10 atoms): 13 s on 4 vCPUs (AMD EPYC).", "r²SCAN+rVV10 single point, 2 runs (10 atoms): 13 s (60 k-points) and 23 s (36 k-points, spin-polarised) on 4 vCPUs (Intel Xeon).", "r²SCAN+rVV10 single point (10 atoms, 192 k-points): 13 s on 16 vCPUs (AMD EPYC).", "r²SCAN+rVV10 relaxation, 2 runs (10 atoms): 5 s (144 k-points, 2 steps) and 16 s (60 k-points, 9 steps) on 16 vCPUs.", "r²SCAN+rVV10 single point with band energies, 2 runs (10 atoms, 90 k-points): 9 s (bands at 33 k-points) and 17 s (bands at 140 k-points) on 16 vCPUs (Intel Xeon).", "r²SCAN+rVV10+SOC single point with band energies (10 atoms, 60 k-points, bands at 12 k-points): 16 s on 16 vCPUs (Intel Xeon).", "Together these used 24 vCPU-minutes."]}}